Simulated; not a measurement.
{"formula": "AgCu(SeO4)2", "space_group": "P-1", "property": "Bader charges", "method": {"name": "r²SCAN+U (U = 3 eV on Cu), with Bader's analysis of the density", "program": "our DFT code", "known_error": "In our tests on over 100 crystals, our DFT code's and VASP's mean charges of an element differed by 0.01 e in the median, and by about 0.3 e at most, in perchlorates, where our DFT code's match a calculation with all the electrons."}, "notes": ["Sites are numbered by element in the order of the structure's list, and are given only where an element's atoms differ by 0.05 e or more.", "A Bader charge is not an oxidation state: in a salt it's usually smaller, and in an alloy it also counts how the atoms share the space.", "Our own script averages the atoms' charges, and gives any maximum of the density on a bond between two like atoms of a non-metal or metalloid to those atoms.", "The remaining notes are on the crystal's structure and ground state.", "r²SCAN+U can choose the wrong magnetic order, or give one to a crystal that really has none.", "Where Cu is beyond divalent, the gap and the moments can be false: r²SCAN with a U gave both to LaCuO₃, whose films are paramagnetic metals (Wang et al., arXiv:2504.07369, 2025).", "With a U, an order of the d orbitals can distort a crystal far more than it really does."], "caution": "The crystal's structure or ground state is in some doubt; see the notes after the results.", "values": {"mean_charges_e": {"Ag": 1.17, "Cu": 1.36, "Se": 2.97, "O": -1.06}, "charges_of_unlike_sites_e": {"O1": -1.05, "O2": -1.06, "O3": -1.02, "O4": -1.09}, "mean_basin_volumes_Å3": {"Ag": 15.9, "Cu": 9.2, "Se": 8.4, "O": 14.7}}, "structure": {"cell": {"a": 4.887, "b": 4.97, "c": 7.077, "alpha": 94.89, "beta": 93.56, "gamma": 110.09}, "sites": [["Ag", "1a", 0, 0, 0], ["Cu", "1b", 0, 0, 0.5], ["Se", "2i", 0.3533, 0.6469, 0.2666], ["O", "2i", 0.2212, 0.2881, 0.2522], ["O", "2i", 0.2392, 0.7647, 0.4587], ["O", "2i", 0.2663, 0.7476, 0.0626], ["O", "2i", 0.2845, 0.2497, 0.7089]], "relaxed_in": "r²SCAN+U (U = 3 eV on Cu)", "starting_structure": "a calculated one, made by putting other elements into a structure from the Materials Project or the Crystallography Open Database and relaxing it with the learned potential PET-OMat"}, "ground_state": {"method": "r²SCAN+U", "program": "our DFT code", "energy_above_hull_meV_per_atom": 2, "magnetic_order": "ferrimagnetic"}, "notes_on_the_results": {"notes": ["The remaining notes are on the crystal's structure and ground state.", "The crystal's relaxation began in space group C2/m with 12 atoms in the primitive cell, and didn't keep that symmetry.", "The crystal has moments on Ag, which has no U, and in our tests on such compounds the gap in r²SCAN+U was typically a third of HSE06's."]}, "run_times": {"this_property": ["Our DFT code, r²SCAN+U single point with Bader charges (24 atoms, 294 k-points, spin-polarised): 3.8 min on 16 vCPUs (AMD EPYC)."]}}